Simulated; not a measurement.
{"formula": "InGa3N4", "space_group": "P3m1", "property": "point defect", "of": {"defect": "Ni on Ga's site", "site": ["Ga", "1b", "1/3", "2/3", 0.2605]}, "method": {"name": "r²SCAN supercell at one k-point, searched from several starting structures in PBEsol, corrected for its size, and set against HSE06's band edges", "program": "VASP 6.6.1, with our DFT code for the band edges and the permittivity, and pydefect 0.10.1 for the correction", "known_error": "Twenty-nine levels of Ti to Cu, nearly all in tetrahedral semiconductors, were 0.2 eV from measured ones on average, but both in gaps of over 3.5 eV were 0.8 too high; formation energies were 0.5 eV off for Schottky and Frenkel pairs, nearly all in halides, and a like calculation of neutral oxygen vacancies was 0.8 eV off."}, "notes": ["Only the nearest neighbours are listed, so longer bonds may be left out."], "caution": "Some of these results are doubtful; see the notes after them.", "structure": {"cell": {"a": 3.267, "c": 10.718}, "sites": [["In", "1a", 0, 0, 0], ["Ga", "1a", 0, 0, 0.4997], ["Ga", "1b", "1/3", "2/3", 0.2605], ["Ga", "1b", "1/3", "2/3", 0.7387], ["N", "1a", 0, 0, 0.2031], ["N", "1a", 0, 0, 0.6814], ["N", "1b", "1/3", "2/3", 0.4422], ["N", "1b", "1/3", "2/3", 0.9181]], "relaxed_in": "r²SCAN", "starting_structure": "a calculated one from the Alexandria database"}, "values": {"host_band_gap_eV": 1.86, "stable_charges": [0, -1], "further_charges_may_be_stable": true, "transition_levels": [{"charges": "0/-1", "above_valence_band_eV": 1.38, "below_conduction_band_eV": 0.48}], "formation_energy_with_fermi_level_at_valence_band_top_eV": {"+1": 2.93, "0": 2.37, "-1": 3.75}, "formation_energy_with_fermi_level_in_mid_gap_eV": 2.37, "growth_for_these_energies": {"chemical_potentials_from_elements_at_0_K_eV": {"Ni": -0.61, "Ga": -1.11}, "in_equilibrium_with": ["the phases into which the crystal would decompose, in its place", "elemental In", "solid GaN from the Materials Project", "solid InN from the Materials Project", "solid Ni₃In₇ from the Materials Project"]}, "unpaired_electrons": {"0": 3, "-1": 2}, "capture_of_a_carrier": {"charge_before": -1, "captures": "hole", "zero_phonon_line_eV": 1.38, "relaxation_energy_eV": 0.31, "mean_phonon_energy_meV": 59, "huang_rhys_factor": 5.3, "classical_barrier_to_nonradiative_capture_eV": 0.92, "emission_peak_if_radiative_eV": 1.07, "emission_width_at_300_K_eV": 0.35}}, "ground_state": {"method": "r²SCAN", "program": "our DFT code", "energy_above_hull_meV_per_atom": 64, "magnetic_order": "none"}, "notes_on_the_results": {"notes": ["Charges from +3 to −3 were calculated, in a supercell of 72 atoms whose images lie 9.8 Å apart. There, at one mean-value k-point, away from Γ, VASP relaxed 37 defect structures with PBEsol, and then, with r²SCAN, the best at each charge that the defect held. A relaxation stops, often at its first step in the second functional, once it is predicted to gain under 4 meV more in the first or 8 meV in the second, and that gain is counted. One that runs out of steps may have up to 50 meV left. The size correction (after Kumagai and Oba) uses a static permittivity of 10.8 to 11.2 by axis. Of three sites it is on the one that is lowest at a charge of −1, by 0.25 and 0.31 eV in PBEsol. Its other charges were started only there, and on another site its levels may differ.", "Aligned by the mean electrostatic potential, HSE06's valence-band top lies 0.54 eV below r²SCAN's, and its conduction-band bottom 0.26 eV above r²SCAN's, whose gap is 1.05 eV with the supercell's settings. Unless it is said below, a deep level stays put while those edges move, so its depth changes by that edge's shift.", "At a charge of −1, with two unpaired electrons and 83% of the atoms' spin on one Ni, it has 4 N at 1.99 to 2.03 Å, where Ga had 4 N at 1.95 to 1.98 Å. At a charge of 0, with three unpaired electrons and 66% of the atoms' spin on one Ni, it has 4 N at 1.93 to 1.98 Å, where Ga had 4 N at 1.95 to 1.98 Å.", "By these energies the crystal can't form from N₂ at 1000 K and 1 bar (−1.03 eV for N), so, of the growths that its competing phases allow, the one that needs the least of that gas is taken, whether or not it is the best. These energies put the crystal 64 meV per atom above its competing phases of other formulas, so it is taken as level with them, which narrows the chemical potentials' range or fixes them.", "At a charge of −1 the defect can capture a hole from the valence-band top, which frees 1.38 eV. The atoms then move, by 1.1 amu^½ Å in mass-weighted distance, and give 0.31 eV to phonons, so the emission peaks at 1.07 eV. Of that relaxation, 0.13 eV is the correction for the cell's size, mostly for the ions' polarisation beyond it. The motion and its forces are only those within the cell. By the forces that set off that motion, the phonons' mean energy is 59 meV, and so the Huang–Rhys factor is 5.3. That makes the band 0.32 eV wide at half its height in the cold, and 0.35 eV at 300 K. The two states' parabolas cross 0.92 eV up, which is the classical barrier to capture without light. Any error in HSE06's gap passes into these energies. Stiff modes rule the phonons' mean energy, so the Huang–Rhys factor is a lower bound. This isn't the light of a transition within Ni's own d or f shells, which wasn't calculated. In our tests in GaN, this method's emission peaks were 0.15 to 0.9 eV too low.", "Where Ni has a partly filled d or f shell, its levels are less sure, since r²SCAN misplaces such a shell. At a charge of +1 a state with two unpaired electrons lay lowest in PBEsol, but had some of its charge in a band. So the one that was kept, with no unpaired electrons, may be an excited state, and that charge more stable than it seems.", "With the Fermi level at the valence-band top, the formation energy is 4.28 eV at a charge of +3, 7.03 eV at −2 and 10.70 eV at −3. By these runs those charges are never stable, and in a larger cell the defect may not keep them.", "No growth is in equilibrium with so unstable a crystal. Its own atoms' chemical potentials are on average 0.06 eV higher than those that are used, and one element's may be many times that, which would shift the formation energies, but not the levels.", "The remaining notes are on the crystal's structure and ground state.", "At its size, the gap in r²SCAN is typically 20 to 40% too narrow, by our tests, and can be under half the real one."]}, "run_times": {"this_property": ["Our DFT code, r²SCAN single point (8 atoms, 144 k-points): 4 s on 4 vCPUs (AMD EPYC).", "Our DFT code, HSE06 single point (8 atoms, 192 k-points): 21 s on 16 vCPUs (AMD EPYC).", "Our DFT code, r²SCAN single point with band energies (8 atoms, 225 k-points, bands at 4 k-points): 5 s on 4 vCPUs (AMD EPYC).", "Our DFT code, r²SCAN DFPT Γ-point phonons, permittivity and Born charges with their ground state (8 atoms, 225 k-points, 972-point k-mesh for the density and further k-points of its own for the field's response): 68 s on 16 vCPUs (AMD EPYC).", "pydefect, finite-size charge corrections, 42 runs: 2 to 3 s each on 4 vCPUs (AMD EPYC), summing to 1.8 min.", "Its runs, timed or not, include those on the perfect crystal, and any on an element, but not those behind its hull of competing phases."]}}